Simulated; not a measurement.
{"formula": "Ni2RhI6", "space_group": "C2/m", "property": "band gap", "method": {"name": "HSE06, without phonons or spin–orbit coupling", "program": "dft", "known_error": "In our tests on 44 magnetic insulators of 3d metals, HSE06 missed the measured gap, mostly an edge of absorption, by 0.7 eV on average, and was usually too wide."}, "notes": ["Whether the gap is direct is judged in the zone of the magnetic cell, which is twice as large as the crystal's primitive cell and folds its bands.", "Spin–orbit coupling, which is left out, may narrow this gap.", "In our tests on 207 iodides, it took 0.2 eV off the gap in the median, and up to 0.5.", "HSE06 can hold up moments and open a false gap in a compound that is really a metal, as many with one d electron or a mixed valence are.", "HSE06 with spin–orbit coupling isn't set up here for magnets.", "An atomic sphere holds only a third to three quarters of a 4d or 5d ion's spin.", "The remaining notes are on the crystal's structure and ground state.", "The magnetic orders were compared without spin–orbit coupling, which is strong on Rh, and can change which is lowest.", "r²SCAN+U+rVV10 can choose the wrong magnetic order, or give one to a crystal that really has none."], "caution": "The crystal's structure or ground state is in some doubt; see the notes after the results.", "values": {"band_gap_eV": 0.81, "gap_type": "indirect", "least_direct_gap_eV": 0.92, "band_gap_with_spin_orbit_eV": null, "sizes_of_the_largest_moments_within_atomic_spheres_μB": {"Ni": 1.55, "Rh": 0.68, "I": 0.14}}, "structure": {"cell": {"a": 17.149, "b": 4.008, "c": 8.046, "beta": 104.51}, "sites": [["Ni", "4i", 0.3343, 0, 0.6612], ["Rh", "2a", 0, 0, 0], ["I", "4i", 0.1592, 0, 0.0949], ["I", "4i", 0.1699, 0, 0.5789], ["I", "4i", 0.4976, 0, 0.7573]], "relaxed_in": "r²SCAN+U+rVV10 (U = 2.4 eV on Ni)", "starting_structure": "a calculated one from the Alexandria database"}, "ground_state": {"method": "r²SCAN+U+rVV10", "program": "dft", "energy_above_hull_meV_per_atom": 58, "band_gap_eV": 0.0, "band_gap_with_spin_orbit_eV": 0.0, "magnetic_order": "antiferromagnetic"}, "notes_on_the_results": {"notes": ["The structure was relaxed as a metal's, since r²SCAN+U+rVV10 leaves it no gap.", "The remaining notes are on the crystal's structure and ground state.", "The lowest calculated mixture of competing phases rests on the fitted energy of Ni, with which that metal's compounds are usually off by 0.1 eV for each of its atoms, and seldom by over 0.3. Alloys and other metal-rich compounds of Ni are left out in r²SCAN+U+rVV10, and one of them might lower the mixture.", "The crystal comes out as a metal with its U, which suits insulators: a U favours moments, and an order of charges or orbitals that would open a gap can be missed."]}, "run_times": {"this_property": ["HSE06 single point with band energies, 4 runs (18 atoms, 40 k-points, spin-polarised): from 1.9 min (bands at 10 k-points) to 2.3 min (bands at 6 k-points) on 32 vCPUs (Intel Xeon), summing to 8.5 min.", "PBEsol+U single point, 2 runs (18 atoms, 5 k-points, spin-polarised): 12 s each on 4 vCPUs (Intel Xeon).", "PBEsol+U search for the lowest filling of the orbitals (18 atoms, 5 k-points, spin-polarised, light settings): 3.2 min on 4 vCPUs (Intel Xeon).", "Together these used 4.8 vCPU-hours."]}}